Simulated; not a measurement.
{"formula": "Ca3Pd2As4", "space_group": "C2/m", "property": "electric field gradients and quadrupole couplings", "method": {"name": "r²SCAN", "program": "dft", "known_error": "In our tests on 74 crystals, 83 quadrupole couplings of various elements lay typically 10% from the measured ones, and within 25% four times in five, though small ones can be far off."}, "notes": ["The gradients are for atoms at rest. Vzz is the tensor's principal value of largest size. A coupling is the size of eQVzz/h, for the isotope's tabulated quadrupole moment Q (Stone, IAEA, INDC(NDS)-0833, 2021). A site's number counts its element's sites in the structure's order."], "caution": "Some of these results are doubtful; see the notes after them.", "structure": {"cell": {"a": 10.943, "b": 4.385, "c": 8.264, "beta": 101.15}, "sites": [["Ca", "2a", 0, 0, 0], ["Ca", "4i", 0.3371, 0, 0.3349], ["Pd", "4i", 0.3912, 0, 0.7168], ["As", "4i", 0.0584, 0, 0.3852], ["As", "4i", 0.2784, 0, 0.9398]], "relaxed_in": "r²SCAN", "starting_structure": "a calculated one from the Alexandria database"}, "values": {"sites": {"Ca1": {"Vzz_1e21_V_per_m2": -0.79, "asymmetry": 0.76, "isotope": "43Ca", "quadrupole_coupling_size_MHz": 0.783, "highest_NQR_line_MHz": 0.157}, "Ca2": {"Vzz_1e21_V_per_m2": 0.88, "asymmetry": 1.0, "isotope": "43Ca", "quadrupole_coupling_size_MHz": 0.872, "highest_NQR_line_MHz": 0.167}, "Pd": {"Vzz_1e21_V_per_m2": null}, "As1": {"Vzz_1e21_V_per_m2": 18.7, "asymmetry": 0.16, "Vzz_axis": "towards a neighbouring As", "isotope": "75As", "quadrupole_coupling_size_MHz": 141, "highest_NQR_line_MHz": 70.7}, "As2": {"Vzz_1e21_V_per_m2": 24.2, "asymmetry": 0.37, "Vzz_axis": "along b", "isotope": "75As", "quadrupole_coupling_size_MHz": 182, "highest_NQR_line_MHz": 93.2}}}, "ground_state": {"method": "r²SCAN", "program": "dft", "energy_above_hull_meV_per_atom": 32, "magnetic_order": "none"}, "notes_on_the_results": {"notes": ["In 10²¹ V/m², Vzz comes out as +9.47 (asymmetry 0.23) at Pd. That isn't given as a value, since it's what is left of large parts that cancel, on which our codes have disagreed.", "By Löwdin's projections, As1's p orbital along the axis of Vzz holds 1.04 electrons, and the two across it 1.41 each on average; As2's p orbital along the axis of Vzz holds 0.95 electrons, and the two across it 1.37 each on average. These counts move charge from anions to cations, so they compare only between sites with like neighbours, and to about 0.03 electron. In our tests such counts followed large changes of a gradient, but not always those of about 10%.", "At Ca1 and Ca2, a coarser mesh of k-points may change the gradient by up to a quarter, or by 0.04 × 10²¹ V/m² where it is small.", "Where the asymmetry is near 1, Vzz's sign and axis say little."]}, "run_times": {"this_property": ["r²SCAN single point with electric field gradients, 2 runs (9 atoms): 21 s (1,080 k-points) and 39 s (2,430 k-points) on 16 vCPUs (AMD EPYC).", "r²SCAN single point (9 atoms, 480 k-points): 15 s on 16 vCPUs (AMD EPYC).", "Together these used 20 vCPU-minutes."]}}